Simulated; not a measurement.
{"formula": "Hf2NbIr", "space_group": "P4/mmm", "property": "relaxed structure and formation energy", "method": {"name": "r²SCAN", "program": "dft", "known_error": "On alloys and other crystals with few anions or none in our tests, it missed measured formation enthalpies by 0.05 eV per atom and volumes by 1.5% on average. Its competing phases and elements may have used any of our builds. Put on one zero, their energies agreed within 0.13 meV per atom in nine of ten, but about one magnetic run in fifty ended in another state."}, "notes": ["A learned potential took the relaxation's first steps, and DFT finished it. No distortion of lower symmetry was looked for, except any that an order of spins or orbitals brings, so the crystal may be unstable against one.", "The values with spin–orbit coupling rest on a further run, with no atom moved and the spins started along c. All the others leave it out.", "The hull is built from a list of measured and predicted phases of these elements, in the same method. Most of those were relaxed by a learned potential and then loosely by DFT, which in a few left the potential's cell as it was.", "In our tests the cohesive energies of 22 transition metals missed by 0.4 eV per atom on average, and a compound carries its elements' errors in proportion.", "The states at the Fermi level are averaged over about 0.1 eV.", "The formation energy is relative to hcp Hf, bcc Nb and fcc Ir.", "Our list of phases has no other structure of this formula, so none was compared."], "caution": "Some of these results are doubtful; see the notes after them.", "values": {"formation_energy_eV_per_atom": -0.512, "energy_above_hull_meV_per_atom": 97, "cohesive_energy_eV_per_atom": 7.08, "band_gap_eV": 0.0, "states_at_fermi_level_per_eV_per_atom": 0.94, "unenhanced_sommerfeld_coefficient_mJ_per_K2_per_mol_of_atoms": 2.21, "density_g_per_cm3": 14.39, "volume_Å3_per_atom": 18.53, "magnetic_order": "antiferromagnetic", "kind_of_order_is_decided_in_this_method": false, "net_moment_μB_per_formula_unit": 0.0, "formation_energy_with_spin_orbit_eV_per_atom": -0.517, "band_gap_with_spin_orbit_eV": 0.0, "states_at_fermi_level_with_spin_orbit_per_eV_per_atom": 0.93, "dimensions_of_bonding": 3, "is_polar": false, "nearest_neighbours_Å": {"Hf–Ir": 2.83, "Hf–Nb": 2.95}, "neighbours": {"Hf": "4 Ir at 2.83 Å, 4 Nb at 2.95 Å and 6 Hf (1 at 3.24, 4 at 3.28 and 1 at 3.64 Å)", "Nb": "8 Hf at 2.95 Å and 4 Nb at 3.28 Å", "Ir": "8 Hf at 2.83 Å and 4 Ir at 3.28 Å"}, "shortest_distances_of_other_pairs_Å": {"Nb–Ir": 3.44}, "lowest_mixture_of_other_formulas": [{"formula": "Hf2Ir", "space_group": "Pnma", "share_of_atoms": 0.75, "formation_energy_eV_per_atom": -0.812, "structure_is_from": "OQMD"}, {"formula": "Nb", "share_of_atoms": 0.25}], "energy_above_that_mixture_meV_per_atom": 97}, "structure": {"cell": {"a": 3.281, "c": 6.884}, "sites": [["Hf", "2g", 0, 0, 0.2646], ["Nb", "1c", 0.5, 0.5, 0], ["Ir", "1d", 0.5, 0.5, 0.5]], "relaxed_in": "r²SCAN", "before_relaxation": {"source": "a calculated one from the Alexandria database", "space_group": "P4/mmm", "cell": {"a": 3.31, "c": 6.831}, "sites": [["Hf", "2g", 0, 0, 0.2642], ["Nb", "1c", 0.5, 0.5, 0], ["Ir", "1d", 0.5, 0.5, 0.5]]}}, "notes_on_the_results": {"notes": ["The magnetic order is undecided, since the lowest states are too close to rank with confidence. Only some starts reach its moments, and DFT often gives such a metal moments that the real one lacks, so this one's may not be real."]}, "run_times": {"relaxation_and_ground_state": ["The learned potential PET-MAD, first guess at the structure, which DFT may not use (4 atoms): 13 s on 4 vCPUs (AMD EPYC).", "r²SCAN single point, 18 runs: from 5 s (4 atoms, 486 k-points, light settings) to 22 s (8 atoms, 256 k-points, spin-polarised, light settings) on 4 vCPUs (AMD EPYC), summing to 3.5 min.", "r²SCAN single point (8 atoms, 1,372 k-points, spin-polarised): 30 s on 16 vCPUs (AMD EPYC).", "r²SCAN relaxation (4 atoms, 486 k-points, 4 steps): 11 s on 4 vCPUs (AMD EPYC).", "r²SCAN relaxation (4 atoms, 2,744 k-points, 5 steps): 13 s on 16 vCPUs (AMD EPYC).", "r²SCAN single point with band energies (8 atoms, 1,372 k-points, bands at 157 k-points, spin-polarised): 33 s on 16 vCPUs (AMD EPYC).", "r²SCAN single point with density of states (8 atoms, 245 k-points, 1,960-point k-mesh for the density of states, spin-polarised): 14 s on 16 vCPUs (AMD EPYC).", "r²SCAN+SOC single point with density of states (8 atoms, 245 k-points, 1,960-point k-mesh for the density of states): 53 s on 16 vCPUs (AMD EPYC).", "Together these used 54 vCPU-minutes."]}}